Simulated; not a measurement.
{"subject": "Segregation of Sn to the coincidence interface of Ir(111) with O-terminated α-quartz SiO2(0001)", "series": ["Guests at the coincidence interface of Ir(111) with O-terminated α-quartz SiO2(0001), in which the guest changes", "Sn at the interfaces of Ir (fcc), in which the other material or the faces that meet changes"], "method": "Plane-wave PAW r²SCAN, at a cutoff of 570 eV, with no spin–orbit coupling, zero-point energy or entropy. The periodic cell has 146 sites and one guest for every 0.83 nm² of the interface, 9.8 Å from its images. Its size is fixed, and its second interface, whose atoms are held, is 12.7 Å away across the Ir. The learned potential PET-MAD proposed forms at the interface from 41 starts. r²SCAN relaxed 9 of those forms, mostly the likeliest to be lowest. The perfect crystal, in a cell of 108 sites, was searched likewise. The starts had the guest both on sites and in holes, and an atom that it replaces goes to the perfect crystal. A guest beside a vacancy wasn't tried, and a large one may lie lower there. Nor was it tried on the sites of the SiO2 or inside that, where it may lie lower. Relaxations ran to 0.015 eV/Å, looser than the program's default, on 6 k-points with a Gaussian smearing of 0.25 eV. Each energy is a single point on 31 k-points, at a smearing of 0.15 eV, with a search for lower electronic states, extrapolated to no smearing. In those the program solves a few k-points and interpolates to the rest, which isn't its default, and the search's trials take a coarser mesh. The other cells' meshes are about as dense. The other methods are such single points on r²SCAN's lowest structures, scaled to their own volume of Ir: PBEsol (510 eV, lengths × 0.9959) and RPBE (510 eV, lengths × 1.011). Neighbours are an element's atoms up to 1.25 times as far as its nearest. A segregation energy is a form's energy less that of the guest's lowest form in the perfect crystal, so a negative one means that the interface binds it. Whether the guest would dissolve or precipitate isn't tested.", "known_errors": "In our tests on 6 cases at interfaces, twice the area moved the lowest segregation energy by 0.04 eV on average (8% of the mean size, and at most 0.11 eV), and the change in the work of separation by 0.07 eV on average (8% of the mean size, and at most 0.18 eV). Harder searches on other potentials found a form over 0.05 eV lower, in the bulk or at the interface, in none of 20 random cases, and on the faces in 4 of 20. None of those tests had a compound wire or SiO2. ", "lab_check": "Too few measurements could be compared to pass or fail our segregation energies at interfaces. Against the only one, a loosely measured enthalpy at Al's interface with Al₂O₃, r²SCAN bound the guest too weakly, by 57% of the measured size.", "clean_interface": {"method": "r²SCAN", "surface_cells_of_wire_and_partner": [13, 4], "angle_between_their_shortest_lattice_vectors_deg": 13.9, "wire_strain_percent": 0, "partner_principal_strains_percent": [-0.4, -0.4], "wire_thickness_A": 12.7, "partner_thickness_A": 11.1, "wire_atoms_in_a_full_layer": 13, "wire_atoms_added_at_the_interface": 0, "wires_outer_layers": [{"atoms": 13, "spacing_from_the_partners_first_layer_A": 1.86}], "pairs_across_the_interface": {"Ir-O": {"shortest_A": 1.94, "within_2.48_A": {"pairs_per_nm2": 14.4, "mean_A": 2.1}}, "Ir-Si": {"shortest_A": 3.01, "within_3.02_A": {"pairs_per_nm2": 1.2, "mean_A": 3.01}}}, "work_of_parting_one_layer_within_the_wire_J_m2": 5.17, "bonds_that_the_partners_bare_face_formed_A": {"O-O": [1.6, 1.61, 1.61, 1.61]}, "partner": "Every layer of it has distorted, by 0.25 to 0.74 Å.", "found_by": "learned potentials' searches over translations and the number of the wire's atoms, with the lowest forms relaxed in r²SCAN. The orientation and termination were chosen, and the interface was kept sharp."}, "in_the_perfect_crystal": [{"form": "in place of Ir", "r²SCAN": {"site_without_the_guest": {"neighbours": "12 Ir at a mean 2.72 Å", "Voronoi_volume_A3": 14.2}, "guest_to_neighbours_A": {"Ir": [2.76, 2.76, 2.76, 2.76, 2.76, 2.76, 2.76, 2.76, 2.76, 2.76, 2.76, 2.76]}, "guest_Voronoi_volume_A3": 14.9, "largest_move_of_the_host_A": 0.04, "guest_Bader_charge_e": 1.2}}], "at_the_interface": [{"form": "in place of Ir, 0.7 Å from the plane", "such_places_per_nm2": 1.2, "r²SCAN": {"site_without_the_guest": {"neighbours": "2 O at a mean 2.15 Å and 9 Ir at a mean 2.79 Å", "Voronoi_volume_A3": 13.6}, "guest_off_that_site_A": 0.57, "guest_to_neighbours_A": {"O": [1.98, 2.18]}, "guest_Voronoi_volume_A3": 15.5, "largest_move_of_the_host_A": 1.07, "guest_Bader_charge_e": 1.56, "segregation_energy_eV": -2.14}}, {"form": "in place of Ir, 1.0 Å from the plane (the roomiest site)", "such_places_per_nm2": 1.2, "r²SCAN": {"site_without_the_guest": {"neighbours": "9 Ir at a mean 2.69 Å, 5 O at a mean 3.34 Å and 2 Si at a mean 3.95 Å", "Voronoi_volume_A3": 16.3}, "guest_to_neighbours_A": {"Ir": [2.73, 2.74, 2.76, 2.77, 2.81, 2.85, 2.86, 2.87, 2.93], "O": [2.95, 3.06, 3.28, 3.3, 3.38], "Si": [3.38, 4.16, 4.18]}, "guest_Voronoi_volume_A3": 17.3, "largest_move_of_the_host_A": 0.12, "guest_Bader_charge_e": 1.04, "segregation_energy_eV": -1.89}}, {"form": "in place of Ir, 0.2 Å from the plane", "such_places_per_nm2": 1.2, "r²SCAN": {"site_without_the_guest": {"neighbours": "1 O at a mean 2.15 Å and 9 Ir at a mean 2.71 Å", "Voronoi_volume_A3": 14.3}, "guest_off_that_site_A": 0.73, "guest_to_neighbours_A": {"O": [1.99]}, "guest_Voronoi_volume_A3": 16.3, "largest_move_of_the_host_A": 1.15, "guest_Bader_charge_e": 1.38, "segregation_energy_eV": -1.81}}, {"form": "in place of Ir, 1.0 Å from the plane", "such_places_per_nm2": 1.2, "r²SCAN": {"site_without_the_guest": {"neighbours": "9 Ir at a mean 2.69 Å, 5 O at a mean 3.34 Å and 1 Si at a mean 3.52 Å", "Voronoi_volume_A3": 16.2}, "guest_off_that_site_A": 0.31, "guest_to_neighbours_A": {"Ir": [2.73, 2.75, 2.75, 2.76, 2.77, 2.84, 2.87, 2.93, 2.96], "O": [2.98, 2.99, 3.26, 3.33, 3.36], "Si": [3.36, 4.12, 4.19]}, "guest_Voronoi_volume_A3": 17.2, "largest_move_of_the_host_A": 0.13, "guest_Bader_charge_e": 1.05, "segregation_energy_eV": -1.8}}, {"form": "in place of Ir, 0.9 Å from the plane", "such_places_per_nm2": 1.2, "r²SCAN": {"site_without_the_guest": {"neighbours": "1 O at a mean 1.97 Å and 9 Ir at a mean 2.71 Å", "Voronoi_volume_A3": 13.3}, "guest_off_that_site_A": 0.53, "guest_to_neighbours_A": {"O": [1.97], "Ir": [2.71, 2.73, 2.8, 2.8, 2.83, 2.89, 3.16, 3.16, 3.17]}, "guest_Voronoi_volume_A3": 15.9, "largest_move_of_the_host_A": 0.52, "guest_Bader_charge_e": 1.4, "segregation_energy_eV": -1.66}}, {"form": "in place of Ir, 0.3 Å from the plane", "such_places_per_nm2": 1.2, "r²SCAN": {"site_without_the_guest": {"neighbours": "1 O at a mean 2.18 Å and 9 Ir at a mean 2.70 Å", "Voronoi_volume_A3": 14.3}, "guest_off_that_site_A": 0.69, "guest_to_neighbours_A": {"O": [2.02], "Ir": [2.74, 2.78, 2.8, 2.86, 2.9, 2.9, 3.2, 3.22, 3.27]}, "guest_Voronoi_volume_A3": 16.2, "largest_move_of_the_host_A": 0.8, "guest_Bader_charge_e": 1.37, "segregation_energy_eV": -1.54}}, {"form": "in place of Ir, 0.9 Å from the plane (the tightest site)", "such_places_per_nm2": 1.2, "r²SCAN": {"site_without_the_guest": {"neighbours": "1 O at a mean 1.94 Å and 9 Ir at a mean 2.71 Å", "Voronoi_volume_A3": 13.2}, "guest_off_that_site_A": 0.41, "guest_to_neighbours_A": {"O": [1.96]}, "guest_Voronoi_volume_A3": 15.3, "largest_move_of_the_host_A": 0.42, "guest_Bader_charge_e": 1.41, "segregation_energy_eV": -1.36}}], "lowest_form": {"segregation_energy_eV": {"r²SCAN": -2.14, "PBEsol": -1.99, "RPBE": -2.03}, "agreement": "The methods agree on the sign. In r²SCAN, PBEsol and RPBE the interface binds the guest. They span 0.15 eV, or 7% of the largest."}, "cohesion": {"method": "The cell is parted between its two materials by 13 Å of vacuum, with a dipole correction, and relaxed. The change in the work of separation is the guest's energy on the faces less that in its lowest form at the interface (Rice and Wang's measure), so a positive one strengthens it and a negative one embrittles it. This is ideal brittle parting, with no plasticity, and it matters only as far as the guest gathers there. r²SCAN relaxed 3 of the potential's forms on the faces. The two materials stay joined at the cell's second interface.", "lab_check": "This sort missed its lab check, of the sign of a guest's effect on adhesion. With the guest in the lowest form that counted on either face, r²SCAN (in some cases r²SCAN+rVV10) had the right sign in 12 of 13 cases where it lowers a measured adhesion, and in 6 of 11 where it raises one (3 of 11 before we found values on oxides' faces unsound, and stopped counting them). With the guest kept on the wire's face those were 9 of 13 and 9 of 11. Most of the measurements are loose, and a bare face can be far more reactive than a real one.", "doubts": ["The bare oxygen-rich face is far more reactive than a real one, and the lowest way of pairing its oxygens wasn't searched for.", "Some of these results are doubtful; see the notes after them."], "with_the_guest_on_the_face_of_the_wire": {"form": "in place of Ir, 0.5 Å beyond the outermost plane of the face of Ir", "r²SCAN": {"site_without_the_guest": {"neighbours": "9 Ir at a mean 2.70 Å"}, "guest_off_that_site_A": 0.48, "guest_to_neighbours_A": {"Ir": [2.82, 2.82, 2.82, 2.82, 2.82, 2.83, 3.07, 3.07, 3.07]}, "largest_move_of_the_host_A": 0.07, "guest_Bader_charge_e": 0.81, "change_in_work_function_eV": -0.24, "segregation_energy_eV": -2.18}, "change_in_work_of_separation_eV_per_guest": {"r²SCAN": -0.04, "PBEsol": -0.3, "RPBE": -0.06}, "at_this_coverage": {"r²SCAN": {"J_m2": -0.01, "percent_of_the_clean_work": -0.2}}, "agreement": "In PBEsol and RPBE it lowers the work of this parting, which may not be the easiest. In r²SCAN the value is within 0.05 eV of zero. They span 0.26 eV, or 87% of the largest."}, "with_the_guest_on_the_face_of_the_other_material": "No value is given. That parting may be the easier one.", "notes_on_the_results": {"doubts": ["So its faces are metastable, and the value of a guest that disturbs them is unsure by up to about 3.6 eV."]}}, "structure": {"about": "The lowest form at the interface, relaxed in r²SCAN, in Å, from the guest outwards. The interface is normal to z.", "cell": [[9.515, 2.354, 0.0], [-6.797, 7.063, 0.0], [0.9, 0.048, 23.887]], "atoms": "Sn 0.00 0.00 0.00; O -0.75 0.24 1.82; O 1.88 -0.17 1.09; Ir -1.28 -2.30 -0.90; Ir 1.36 2.32 -0.90; Ir -1.33 2.35 -0.86; Ir -2.69 -0.03 -0.92; Ir 2.71 -0.03 -0.88; Ir 1.40 -2.41 -0.91; Si -1.63 1.52 2.25; Si 2.20 -1.53 1.93; O -2.08 2.44 0.98; Ir -1.30 0.77 -3.04; Ir 0.04 -1.59 -3.04; Ir 1.38 0.76 -3.05; O 1.00 -2.04 2.86; O -1.55 -2.43 2.41; O 2.57 -2.68 0.80; O 1.77 2.55 2.44; O -0.75 2.44 3.24; Si -0.45 -2.20 3.58; O -2.98 1.00 2.94; Ir 0.03 3.11 -2.99; Ir -2.68 -1.61 -3.03; Ir 2.75 -1.58 -3.05; Si 0.78 2.42 3.72; O 3.51 -1.21 2.76; O -0.72 -0.93 4.55; Ir -4.02 2.30 -0.92; O 1.03 1.03 4.51; Ir 4.05 -2.36 -0.86; Ir -4.07 0.74 -3.02; Ir -2.68 3.12 -3.06; Ir 4.12 0.76 -2.97; Ir 2.76 3.12 -3.02; Ir -1.33 -3.98 -2.99; Ir 1.38 -3.97 -3.04; Ir 0.05 1.54 -5.24; Ir -5.41 -0.03 -0.84; Ir 1.41 -0.81 -5.23; Si 0.08 0.13 5.47; Ir -1.31 -0.80 -5.26; O -5.44 -0.05 1.11; Ir 5.52 -0.01 -0.80; O 5.62 0.04 1.15; O -0.46 -3.49 4.55; Si -4.14 0.87 4.02; O 1.00 3.63 4.74; Ir -2.67 1.55 -5.25; Ir 0.05 -3.16 -5.24; Ir 2.78 1.55 -5.24; Si 4.47 -1.54 3.99; O -4.20 -0.64 4.58; Ir 5.47 -1.60 -2.95; O -1.00 1.01 6.29; O -5.56 1.29 3.37; Ir -1.30 3.90 -5.22; O 4.10 -0.54 5.20; Ir -4.02 -0.81 -5.24; Ir -2.67 -3.15 -5.23; O 1.03 -0.56 6.57; Ir 1.42 3.91 -5.25; Ir 4.14 -0.80 -5.22; Ir 2.77 -3.16 -5.25; Si -6.36 0.94 2.01; O -3.86 1.87 5.25; O 4.20 -3.04 4.48; Si 6.62 -0.90 2.03; O 5.98 -1.31 3.47; O -6.63 2.31 1.16; O 2.19 -2.86 6.16; Ir -6.76 2.33 -0.81; Si -1.08 -4.58 5.56; Ir 6.85 -2.36 -0.78; O 6.88 -2.26 1.17; Si -3.35 3.31 5.71; O 3.39 1.69 6.40; Si 4.64 0.87 5.78; Ir 0.06 -0.02 -7.48; Ir -5.39 1.54 -5.24; Si 1.82 -1.76 7.27; Si -1.39 1.99 7.52; Ir -2.66 -0.03 -7.46; Ir -1.30 2.35 -7.46; Ir -1.30 -2.38 -7.46; Ir 1.42 2.34 -7.46; Ir 2.79 -0.02 -7.45; Ir 1.42 -2.37 -7.48; O -2.32 3.18 6.94; O -3.76 -1.82 6.89; O -0.05 2.66 8.13; O 3.15 -1.22 8.01; Ir -4.01 2.32 -7.44; O 0.88 -2.44 8.39; O -1.72 -2.31 8.37; Ir 4.13 -2.38 -7.47; O -4.56 0.81 7.78; O -2.19 1.24 8.70; Ir -5.38 -0.02 -7.45; Ir 5.50 -0.03 -7.47; O 2.51 2.89 8.63; O -6.66 1.94 6.48; Si -0.42 -2.16 9.27; Si -6.10 0.68 7.31; Si 1.06 2.71 9.28; Ir 1.43 0.77 -9.64; Ir -1.31 0.76 -9.67; Ir 0.08 -1.57 -9.72; O 7.23 -1.63 6.48; Si -3.68 0.76 9.13; Si 6.59 -0.65 7.59; O -0.42 -0.75 10.05; Ir 0.06 3.11 -9.64; Ir 2.79 -1.59 -9.65; Ir -2.66 -1.56 -9.73; Si 4.15 -1.58 9.22; O 1.11 1.36 10.15; Ir -6.74 2.34 -7.46; Ir 6.86 -2.37 -7.44; O 5.65 -1.46 8.64; Ir -1.29 -3.94 -9.62; Ir -4.02 0.78 -9.69; Ir -2.65 3.15 -9.71; Ir 4.17 0.78 -9.66; O -3.47 -0.63 9.95; Ir 1.44 -3.92 -9.72; O -0.39 -3.31 10.44; O 3.87 -0.40 10.38; O 0.82 3.97 10.32; O 3.87 -2.98 9.98; O -4.49 1.78 10.11; Ir 5.50 -1.57 -9.71; Ir -6.72 0.79 -9.71; Ir 0.08 1.49 -11.79; Ir 1.49 -0.83 -11.83; Ir -1.31 -0.77 -11.87; Ir -2.63 1.56 -11.81; Ir 2.79 1.57 -11.78; Ir 0.03 -3.17 -11.83; Ir -3.14 -0.72 11.94; Ir 1.39 3.85 -11.80; Ir -2.63 -3.16 -11.82; Ir -1.25 3.88 -11.86; Ir 4.16 -0.79 -11.83; Ir 2.84 -3.16 -11.91; Ir -5.38 1.59 -11.85"}, "run_times": ["relaxations with the learned potential PET-MAD, which propose the guest's sites, 3 runs (108 to 146 atoms): 146 to 1,578 s each on 16 vCPUs (AMD EPYC, Intel Xeon).", "r²SCAN relaxation, 4 runs (108 to 109 atoms): 135 to 629 s each on 8 vCPUs (AMD EPYC, Intel Xeon).", "r²SCAN single point, with a search for lower electronic states, in the DFT code, 10 runs (108 to 147 atoms): 302 to 4,025 s each on 16 vCPUs (AMD EPYC, Intel Xeon, Intel Xeon 6975P-C).", "r²SCAN single point, with a search for lower electronic states, in the DFT code, 3 runs (108 to 146 atoms): 38 to 72 s each on one H200.", "PBEsol stresses of the perfect crystal, for its lattice, in the DFT code (1 atoms): 5 s on 16 vCPUs (AMD EPYC).", "PBEsol single point, with a search for lower electronic states, in the DFT code, 2 runs (108 to 146 atoms): 209 to 719 s each on 16 vCPUs (AMD EPYC 9755, Intel Xeon).", "PBEsol single point, with a search for lower electronic states, in the DFT code, 3 runs (108 to 146 atoms): 22 to 30 s each on one H200.", "RPBE stresses of the perfect crystal, for its lattice, in the DFT code (1 atoms): 5 s on 16 vCPUs (AMD EPYC).", "RPBE single point, with a search for lower electronic states, in the DFT code, 2 runs (108 to 146 atoms): 168 to 502 s each on 16 vCPUs (AMD EPYC, Intel Xeon 6975P-C).", "RPBE single point, with a search for lower electronic states, in the DFT code, 4 runs (108 to 146 atoms): 26 to 38 s each on one H100.", "r²SCAN relaxation (146 atoms): 18 s on one H100.", "r²SCAN relaxation, 18 runs (146 to 147 atoms): 278 to 1,382 s each on 16 vCPUs (AMD EPYC, AMD EPYC 9755, Intel Xeon, Intel Xeon 6975P-C).", "r²SCAN relaxation (146 atoms): 22 s on one H200.", "PBEsol single point, with a search for lower electronic states, in the DFT code (146 atoms): 36 s on one H100."]}